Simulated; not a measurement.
{"formula": "MgZn3Se4", "space_group": "P-43m", "property": "thermal expansion", "method": {"name": "the quasi-harmonic approximation to first order (Grüneisen's relation), by finite displacements in r²SCAN", "program": "The DFT code for the forces and stresses, with our own scripts for the phonons and their sums", "known_error": "In our test of r²SCAN on 31 insulators without moments, mostly simple and all bonded in three dimensions, the mean coefficient near 300 K was typically 9% from the measured one, and nine in ten were within 20%."}, "notes": ["The phonons are frozen waves at 5 special wavevectors, in supercells of up to 32 atoms, with the crystal pulled and pushed by up to 0.8%.", "The modes and the stiffness are kept as at 0 K, so above 300 K a real crystal's coefficient usually rises further than these do.", "The full quasi-harmonic approximation, which lets the crystal soften as it swells and here, as a simplification, takes each frequency as a straight line in the strain, tends to overshoot in insulators.", "The listed modes are at the volume of 0 K, and their Grüneisen parameters are for pressure from all sides. A single mode's is less sure than a group's, above all at a low frequency.", "Left out are defects, melting and other changes of phase, and any anharmonicity beyond the modes' shift with strain.", "A mean coefficient is over the directions, and at one temperature unless a range is named. The bulk moduli are Reuss's bound. Those at 0 and 300 K are the static lattice's at those temperatures' volumes, so they have only the softening that comes from swelling. The modes are grouped by frequency, and their Grüneisen parameters are weighted by heat capacity. Those, the thermal pressures and any compliances are at the volume of 0 K with zero-point motion, and the mean coefficient is the thermal pressure over three times the modulus there.", "Wavevectors q are in the reciprocal axes of the conventional cell.", "The remaining notes are on the crystal's structure and ground state.", "The gap in r²SCAN is typically 20 to 30% too narrow, by our tests."], "structure": {"cell": {"a": 5.738}, "sites": [["Mg", "1a", 0, 0, 0], ["Zn", "3c", 0, 0.5, 0.5], ["Se", "4e", 0.2562, 0.2562, 0.2562]], "relaxed_in": "r²SCAN", "starting_structure": "an ordered model of a disordered alloy, made by putting other elements into a structure from the Materials Project or the Crystallography Open Database and relaxing it with the learned potential PET-OMat"}, "values": {"mean_linear_expansion_at_300_K_1e-6_per_K": 7.4, "mean_linear_expansion_by_temperature_1e-6_per_K": {"100 K": 3.4, "200 K": 6.5, "300 K": 7.4, "400 K": 7.8, "500 K": 8.0, "700 K": 8.1, "1000 K": 8.2, "1300 K": 8.2}, "mean_linear_expansion_from_300_to_1000_K_1e-6_per_K": 8.0, "fully_quasi_harmonic_expansion_at_300_K_1e-6_per_K": 7.7, "mean_gruneisen_parameter_at_300_K": 0.81, "mean_frequency_by_third_of_the_modes_cm-1": {"lowest": 71, "middle": 172, "highest": 244}, "gruneisen_parameter_by_third_of_the_modes": {"lowest": -0.5, "middle": 1.4, "highest": 1.6}, "part_of_mean_expansion_by_third_of_the_modes_1e-6_per_K": {"lowest": -1.6, "middle": 4.3, "highest": 4.8}, "thermal_pressure_at_300_K_MPa_per_K": 1.3, "zero_point_swelling_percent_of_volume": 0.43, "volume_at_300_K_Å3_per_atom": 23.81, "density_at_300_K_g_per_cm3": 4.68, "static_bulk_modulus_GPa": 61, "bulk_modulus_at_0_K_GPa": 60, "bulk_modulus_at_300_K_GPa": 59, "heat_capacity_at_constant_pressure_at_300_K_J_per_K_mol_atoms": 23.6, "specific_heat_at_300_K_J_per_g_K": 0.352, "calculated_wavevectors": [{"at": "q = (1/4, 0, 0)", "percent_of_zone": 12.5, "modes_as_cm-1_and_gruneisen_parameter": [[37, -0.1], [37, -0.1], [59, 1.2], [72, -1.0], [72, -1.0], [77, -0.7], [87, -0.7], [88, -0.8], [88, -0.8], [161, 1.3], [180, 1.43], [181, 1.24], [190, 1.38], [190, 1.38], [196, 2.05], [196, 2.05], [200, 2.01], [200, 2.01], [205, 1.98], [214, 1.51], [231, 1.31], [295, 1.58], [295, 1.58], [319, 1.31]]}, {"at": "q = (1/4, 1/4, 0)", "percent_of_zone": 25.0, "modes_as_cm-1_and_gruneisen_parameter": [[36, -0.7], [53, 0.1], [71, -1.0], [74, -0.4], [78, -0.7], [80, -0.7], [86, 0.1], [90, 0.0], [103, -0.2], [157, 1.2], [159, 1.2], [175, 1.24], [188, 1.46], [195, 2.08], [197, 1.95], [197, 1.94], [199, 1.8], [199, 2.05], [212, 1.73], [213, 1.5], [228, 1.39], [294, 1.59], [297, 1.54], [313, 1.37]]}, {"at": "q = (1/2, 1/4, 0)", "percent_of_zone": 25.0, "modes_as_cm-1_and_gruneisen_parameter": [[58, -0.5], [61, -0.6], [69, -0.2], [75, -0.6], [77, -0.2], [79, -0.6], [96, -0.2], [104, -0.1], [120, 1.0], [131, 1.0], [162, 1.1], [163, 1.2], [189, 1.6], [192, 1.68], [194, 2.07], [198, 1.95], [198, 2.01], [200, 1.99], [213, 1.8], [220, 1.64], [225, 1.24], [294, 1.59], [294, 1.58], [312, 1.39]]}, {"at": "q = (1/2, 1/4, 1/4)", "percent_of_zone": 25.0, "modes_as_cm-1_and_gruneisen_parameter": [[55, -1.0], [62, -0.9], [65, -0.4], [66, -0.2], [71, -0.8], [73, -0.8], [87, -0.1], [95, -0.2], [137, 1.0], [144, 0.9], [162, 1.0], [162, 0.9], [194, 1.94], [195, 1.67], [197, 1.84], [197, 2.01], [198, 1.98], [201, 1.91], [211, 1.81], [216, 1.62], [220, 1.33], [295, 1.59], [296, 1.56], [308, 1.44]]}, {"at": "q = (1/2, 1/2, 1/4)", "percent_of_zone": 12.5, "modes_as_cm-1_and_gruneisen_parameter": [[55, -1.4], [58, -0.9], [61, -1.1], [61, -1.1], [70, -0.2], [72, -0.5], [72, -0.5], [82, -0.3], [153, 0.9], [159, 0.9], [159, 0.9], [162, 0.7], [194, 2.05], [197, 1.94], [197, 1.94], [197, 1.78], [200, 2.05], [204, 1.75], [210, 1.6], [210, 1.6], [213, 1.59], [298, 1.55], [298, 1.55], [303, 1.52]]}]}, "ground_state": {"method": "r²SCAN", "program": "dft", "energy_above_hull_meV_per_atom": 14, "magnetic_order": "none"}, "notes_on_the_results": {"notes": ["As a check, a set that samples the zone more coarsely (2 special wavevectors, in supercells of up to 32 atoms) gives a mean coefficient of 7.4 × 10⁻⁶/K and a mean Grüneisen parameter of 0.81. Both sets were chosen by the learned potentials PET-OMAD and PET-MAD, which give 6.2 and 8.2 × 10⁻⁶/K for the mean coefficient, on structures that the potentials relaxed and DFT didn't.", "In the coarser set of wavevectors, the Grüneisen parameters of the groups of modes differ by up to 0.02, and their mean frequencies by up to 1%.", "Modes with a negative Grüneisen parameter cancel 18% of what the rest adds to the mean coefficient. In the coarser set that share is 18%.", "In DFT the crystal has no imaginary mode at the wavevectors that were calculated for these numbers, near the volume that zero-point motion gives it. It is stable throughout the zone in the learned potentials PET-OMAD, PET-MAD and PET-OMat, on structures that the potentials relaxed and DFT didn't.", "A separate calculation of its harmonic spectrum, by frozen waves, found no imaginary mode at its own wavevectors."]}, "run_times": {"this_property": ["The learned potential PET-OMAD, relaxation, and quasi-harmonic phonons in supercells (8-atom unit cell): 27 s on 4 vCPUs (Intel Xeon).", "The learned potential PET-MAD, relaxation, and quasi-harmonic phonons in supercells (8-atom unit cell): 36 s on 4 vCPUs (Intel Xeon).", "The learned potential PET-OMat, relaxation, and quasi-harmonic phonons in supercells (8-atom unit cell): 54 s on 4 vCPUs (AMD EPYC).", "r²SCAN single point, 8 runs (8 atoms, 128 k-points): 7 to 12 s each on 4 vCPUs (AMD EPYC), summing to 76 s.", "r²SCAN single point, 56 runs (32 atoms): from 27 s (32 k-points) to 71 s (48 k-points) on 16 vCPUs (AMD EPYC), summing to 35 min.", "Together these used 9.6 vCPU-hours."]}}